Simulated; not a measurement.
{"title": "Selective deposition: Ru(EtCp)₂ [bis(ethylcyclopentadienyl)ruthenium] on a layer of the inhibitor APTES [(3-aminopropyl)triethoxysilane] on amorphous SiO₂ with 4.1 OH per nm²", "layer": {"each_molecule_binds_by": "APTES + H* → SiC₇H₁₈NO₂* + C₂H₆O", "molecules_in_the_full_cell": 2, "molecules_per_nm2": 1.4, "note": "The layer is taken as given here, whether or not it would form and last at a process's temperature."}, "notation": "A star marks what is bound to the surface, and an inhibitor's group is written as its formula in square brackets.", "series": [{"series": "Selective deposition: Ru(EtCp)₂ [bis(ethylcyclopentadienyl)ruthenium] on a layer of APTES [(3-aminopropyl)triethoxysilane] on each surface", "what_changes": "the surface"}, {"series": "Selective deposition: each precursor on a layer of APTES [(3-aminopropyl)triethoxysilane] on amorphous SiO₂ with 4.1 OH per nm²", "what_changes": "the precursor"}, {"series": "Selective deposition: Ru(EtCp)₂ [bis(ethylcyclopentadienyl)ruthenium] on a layer of each inhibitor on amorphous SiO₂ with 4.1 OH per nm²", "what_changes": "the inhibitor"}], "method": {"slab": "The slab was cut from a glass that the learned potential PET-MAD-S 1.6 quenched from the melt, and that r²SCAN+rVV10 relaxed to zero stress. Its lower part is held, and the cut bonds there are capped with H or OH. That potential chose which silanols to condense, and annealed the top, and r²SCAN+rVV10 then chose among several forms. Learned potentials proposed the layer's packing. For this record DFT relaxed all but the 34 held atoms of the slab's 157 (Si₃₁C₁₄H₄₆N₂O₆₄), in a periodic cell of 12.05 by 12.04 Å at 91° (1.45 nm²) that is 32.5 Å high. Those atoms and that height are the full layer's.", "dft": "Plane-wave PAW DFT, with a cutoff of 540 eV (around which the plane waves fade out), the Γ point alone, Gaussian smearing of 0.01 eV and a dipole correction. Each gas is one molecule in a box, at the same cutoff. Structures were converged on r²SCAN+rVV10's own forces, to 0.05 eV/Å, or at worst 0.1, unless a doubt says otherwise, by our optimiser, in which a learned potential only chooses the next point. Each energy is then a single point with a search for lower electronic states, magnetic ones included. The values in HSE06-D3(BJ), optB88-vdW, rev-vdW-DF2 and ωB97M-V are such single points on r²SCAN+rVV10's structures, and not those methods' own minima or saddles.", "search": "The structures were proposed by the potential PET-MAD (PET-MAD-S 1.6, learned from r²SCAN without spin), with D3(BJ) added. For binding, the whole precursor was dropped on the layer from up to 32 starts, and the lowest were briefly annealed with the layer. A reaction's own start counts as bound too, unless the potential's way in to it has a hump that would hinder it. A lower start behind such a hump is noted, or listed as a reaction if it binds by over 1.8 eV. Each search's energies count from the lowest, in DFT, of a few forms of the layer alone, among them any lower one that it had itself made. These reactions were searched, unless a note says otherwise: up to three sorts with the face itself, at the roomiest places that the layer leaves, and the likeliest of a few sorts of attack on the inhibitor. For each, the precursor was lowered into the layer from up to 32 starts, held with its bonds half made, and annealed. The lowest structures were climbed to saddles, or scanned along those bonds. Where the top was low, the precursor was also drawn back out by stages, to look for a higher point on its way in. DFT then converged the best path's top and its products, but didn't follow the path between them. A saddle has a negative curvature in DFT along the reacting bonds, and may have soft unstable motions besides. Where none was reached, the top is a structure that springs held, without the springs' energy, which can lie above or below the true saddle. Where the way in has a top too, the values are for the one whose free energy at 500 K is estimated to be higher, and each rate takes whichever is higher by its own method and temperature. A second learned potential also annealed some of the best structures, and its structure is used where DFT found that clearly lower. Where that had lowered a saddle much, its products were also relaxed from there, and are given if they're clearly lower. A lower pose or path, or another reaction altogether, may exist.", "states": "All of these are r²SCAN+rVV10's, unless a key names another method. An atom's number is its place in the cell, and a bonded neighbour is any atom within about 1.3 times the sum of the covalent radii, which at a saddle can be a mere contact. Energies count from the surface before the step, with any arriving gas far away. A slab's gap and edges are those of the whole thin slab at its k-points, surface states and underside included, so they aren't the material's own. The dipole is the whole cell's, and is positive where its positive end is on top. The room above a site is the mean distance to the inhibitors' nearest heavy atom from points 1.5, 3 and 4.5 Å above it, each counted up to 6 Å. Positions are those of the precursor and the atoms that hold it, with the vacuum along +z.", "rates": "Rates are by transition-state theory, from each named method's energies on r²SCAN+rVV10's structures, with a value for each temperature. The spread is the range of the methods' logarithms. rev-vdW-DF2 and optB88-vdW are close kin, so their agreement shows little. Gases are ideal, with their translation, rigid rotation, symmetry number and spin. Estimated vibrations come from a rule of ours, which turns a gas's rigid motions into soft vibrations and is fitted to calculated ones, so their prefactors are only typical ones. On 919 calculated states, most of them outside that fit, it misses the free energy's thermal part by 12% on average (about 13-fold in a rate at 280 °C), and by far more with bulky ligands, so it's shifted to match a like calculated state where there is one. For a bulky precursor that is bonded or reacting on an insulator's layer, that shift instead comes from fits of ours to how tightly its structure is held, made on about 4,000 calculated states. With each face left out in turn, they miss those states' thermal part by 5% on average (about threefold in a rate at 250 °C). They're less sure in the most crowded states, and at a top that is no saddle. Every site is taken to cover 0.2 nm², to match the calculated one, to ignore its neighbours and to trap each molecule that strikes it while it's empty. Desorption follows from that by detailed balance. “At once” marks a constant over kT/h, about 10¹³ s⁻¹, where this theory fails and no spread is given. A reaction's rate is how fast an unreacted site is converted for good, if that were its only reaction. A product can fall back until its by-product leaves, or until a further step uses it up, which is assumed to take a second. Only the time that a site spends unreacted is counted, so a rate can exceed that step's. The rate includes the wait for a molecule, so it can't exceed the collisions, and methods that all reach that limit may still differ on the barrier. Tunnelling, other conformers and a weakly bound molecule's free gliding are left out, so the spread isn't the whole error. These are single steps on an ideal face, and not rates of growth."}, "known_errors": ["A second check judged r²SCAN+rVV10's mean errors by pass marks that we fixed beforehand. Its measurements are mostly of small molecules, and its desorptions mostly of weakly bound ones, near 200 K. The 55 free-energy barriers to desorption from metals were 22% off, mostly too high, which passes, but is no better than guessing one value for all (rev-vdW-DF2 was 30% off, mostly too low, and misses). Without Au and Ag r²SCAN+rVV10's error is 32%, which would miss. The 31 on bare oxides and graphite were 18% off, which passes (rev-vdW-DF2 was 29% off, and misses). The 20 prefactors of desorption were 1.5 decades off, mostly too high, which only just passes, but is no better than guessing one value for all. The 16 free-energy barriers to a first reaction on metals were 26% off, mostly too low, which misses (rev-vdW-DF2 was 26% off, mostly too low, and misses). The 14 free-energy barriers to a layer's decomposition on metals were 51% off, mostly too high, which misses, and is no better than guessing one value for all (rev-vdW-DF2 was 50% off, and misses). The worst was four times too high, in a perfect layer that left its fragments no free site, and 3 more layers gave no value. The 10 chances that a precursor reacts at a collision were 4.2 decades off, too high in 8, which misses, and is no better than guessing one value for all (rev-vdW-DF2 was 4.0 decades off, too high in 8, and misses). About half of those references are our estimates from the dose that saturates a face, whereas the calculation is for its best site. The 12 chances that H₂ or CH₄ reacts at a collision with a metal were 1.6 decades off, too high in 12, which passes (rev-vdW-DF2 was 1.0 decades off, too high in 10, and passes). The 43 full layers' densities were 27% off, which misses. On metals the outcome was right for 42 of 43 molecules that react on heating, and 18 of 27 that leave whole, which misses. Another 5 of its slowest cases hadn't ended. No rate was checked for a precursor of Mo, Ru or Hf, on a native oxide, or for any precursor on a layer.", "The layer is one packing in a small periodic cell, on an ideal slab, and a missing molecule repeats in every cell. A real layer has a range of gaps, and boundaries and dirt, and can spread aside to make room. A co-reactant can also change it, as by hydrolysing a silane's remaining ligands. So these numbers don't say whether a real film grows. No barrier in a layer has been checked against a measurement.", "Forty cases on layers were searched again, from another seed and with twice the effort. In r²SCAN+rVV10, 76 bound states moved by 0.06 eV on average (5% of the binding), and three were lower by 0.2 to 0.9 eV. 126 reactions' tops moved by 0.15 eV (13% of their mean distance from the gas's level): 12 were lower by 0.2 to 1.3 eV, and 14 higher by 0.2 to 1.0. Both searches share their potentials and their rules for sites, and can miss the same path.", "Outside the rates, energies are electronic ones, extrapolated to no smearing, with no zero-point, thermal or entropy terms and no spin–orbit coupling. They hold for this slab and coverage, and the slab's size wasn't varied for this case.", "These are calculated steps on ideal slabs, and no forecast of whether or where a film grows, even where the methods agree. A rule that we built on such steps called 22 of 50 published cases of selective deposition rightly (44%), where always saying “no selectivity” gets 25.", "The SiO₂ slab isn't in its lowest form. The values here count from the slab as it was prepared, unless they say otherwise."], "doubts": ["This is one patch of 1.5 nm² of one glass, whose sites differ from each other and from other patches'. It has strained small rings, and hollows about 5 Å deep."], "on_the_full_layer": {"the_layer_alone": {"room_above_the_roomiest_site_Å": 3.3, "gap_eV": {"r²SCAN+rVV10": 5.14, "HSE06-D3(BJ)": 6.13}, "band_edges_from_the_vacuum_eV": {"r²SCAN+rVV10": {"highest_filled": -6.34, "lowest_empty": -1.2}, "HSE06-D3(BJ)": {"highest_filled": -7.08, "lowest_empty": -0.95}}, "dipole_e_Å": 0.07}, "binding": {"value": {"quantity": "adsorption energy of the whole precursor, which is negative where it binds", "eV": {"r²SCAN+rVV10": -0.87, "HSE06-D3(BJ)": -0.89, "optB88-vdW": -1.12, "rev-vdW-DF2": -0.78, "ωB97M-V": -0.99}, "agreement": "The slab's 5 methods with dispersion agree on the sign, and span 0.34 eV, or 39% of r²SCAN+rVV10's value."}, "shortest_distances_Å": {"its H to an inhibitor's H": 2.18}, "height_of_its_Ru_above_the_undisturbed_layer's_highest_heavy_atom_Å": 1.0, "bader_charge_of_the_bound_molecule_e": 0.01}, "reactions": [{"sort": "exchange of its EtCp with the face's O–H", "equation": "O–H* + Ru(EtCp)₂ → O–Ru(EtCp)* + EtCpH", "outcome": "DFT converged a saddle. On the way in between the inhibitors, the potential found no hump that lay above both its own top of the reaction and a level 1.1 eV under the gas.", "doubts": ["Some of these results are doubtful; see the notes after them."], "values": [{"quantity": "energy of the saddle, from the layer and the gas apart", "eV": {"r²SCAN+rVV10": 1.78, "HSE06-D3(BJ)": 1.96, "optB88-vdW": 1.38, "rev-vdW-DF2": 1.83, "ωB97M-V": 1.9}, "agreement": "The slab's 5 methods with dispersion agree on the sign, and span 0.58 eV, or 33% of r²SCAN+rVV10's value."}, {"quantity": "barrier, from the bound precursor to the saddle", "eV": {"r²SCAN+rVV10": 2.65, "HSE06-D3(BJ)": 2.85, "optB88-vdW": 2.51, "rev-vdW-DF2": 2.61, "ωB97M-V": 2.89}, "agreement": "The slab's 5 methods with dispersion span 0.38 eV, or 14% of r²SCAN+rVV10's value."}, {"quantity": "reaction energy with all the products on the surface, from the layer and the gas apart", "eV": {"r²SCAN+rVV10": 1.14, "HSE06-D3(BJ)": 1.35, "optB88-vdW": 0.76, "rev-vdW-DF2": 1.25, "ωB97M-V": 1.18}, "agreement": "The slab's 5 methods with dispersion agree on the sign, and span 0.59 eV, or 52% of r²SCAN+rVV10's value."}, {"quantity": "reaction energy with its last product in the gas, from the layer and the gas apart", "eV": {"r²SCAN+rVV10": 1.82, "HSE06-D3(BJ)": 1.8, "optB88-vdW": 1.55, "rev-vdW-DF2": 1.82, "ωB97M-V": 1.78}, "agreement": "The slab's 5 methods with dispersion agree on the sign, and span 0.27 eV, or 15% of r²SCAN+rVV10's value."}], "states": [{"state": "the reaction's top", "energy_eV": 1.78, "lengths_Å": {"H99–C159": 1.17, "Ru158–O98": 2.77, "O98–H99": 1.63, "Ru158–C159": 2.42, "Ru158–C160": 2.29, "Ru158–C163": 2.22, "Ru158–C164": 2.17, "Ru158–C165": 2.19}, "height_of_its_Ru_above_the_undisturbed_layer's_highest_heavy_atom_Å": -0.8, "bonded_neighbours_Å": {"O98": "Si79 1.56", "H99": "C159 1.17", "Ru158": "10 C at 2.13 to 2.42"}, "bader_charges_e": {"O98": -1.54, "H99": 0.26, "Ru158": 0.79, "C159": -0.14}, "gap_eV": {"r²SCAN+rVV10": 2.32, "HSE06-D3(BJ)": 3.4}, "dipole_e_Å": 0.91}, {"state": "the products on the surface", "energy_eV": 1.14, "lengths_Å": {"H99–C159": 1.09, "Ru158–O98": 2.16, "O98–H99": 2.24, "Ru158–C159": 2.72, "Ru158–C160": 2.32, "Ru158–C163": 2.18, "Ru158–C164": 2.14, "Ru158–C165": 2.21}, "height_of_its_Ru_above_the_undisturbed_layer's_highest_heavy_atom_Å": -1.2, "bonded_neighbours_Å": {"O98": "Si79 1.57, Ru158 2.16", "H99": "C159 1.09"}, "bader_charges_e": {"O98": -1.5, "H99": 0.05, "Ru158": 0.91, "C159": 0.06}, "gap_eV": {"r²SCAN+rVV10": 2.76, "HSE06-D3(BJ)": 3.93}, "dipole_e_Å": 0.73}, {"state": "the surface without what leaves", "energy_eV": 1.82, "lengths_Å": {"Ru158–O98": 2.0}, "height_of_its_Ru_above_the_undisturbed_layer's_highest_heavy_atom_Å": -2.1, "bonded_neighbours_Å": {"O98": "Si79 1.57, Ru158 2.00"}, "bader_charges_e": {"O98": -1.5, "Ru158": 0.86}, "gap_eV": {"r²SCAN+rVV10": 2.27, "HSE06-D3(BJ)": 3.6}, "dipole_e_Å": 0.41}], "notes_on_the_results": {"doubts": ["Its saddle wasn't followed down to the reactants and the products."]}}, {"sort": "an attack at the inhibitor's own N–H", "equation": "[C₇H₁₇NO₂Si]H* + Ru(EtCp)₂ → [C₇H₁₇NO₂Si]Ru(EtCp)* + EtCpH"}], "rates": {"celsius": [150, 250, 350], "gas_pressure_Pa": 10, "log10_collisions_with_a_site_per_second": [4.2, 4.1, 4.1], "the_whole_molecule": {"vibrations": "estimated", "entropy_of_adsorption_J_per_mol_K_at_250_C_and_1_bar": -198, "desorption": {"log10_prefactor_per_second_at_250_C": 18.2, "arrhenius_activation_energy_eV_at_250_C": {"r²SCAN+rVV10": 0.76, "rev-vdW-DF2": 0.67, "optB88-vdW": 1.01, "HSE06-D3(BJ)": 0.78, "ωB97M-V": 0.87}, "log10_rate_constant_per_second": {"r²SCAN+rVV10": [9.1, 10.9, 12.1], "rev-vdW-DF2": [10.2, 11.8, 12.8], "optB88-vdW": [6.2, 8.5, 10.1], "HSE06-D3(BJ)": [8.9, 10.7, 11.9], "ωB97M-V": [7.8, 9.8, 11.2], "spread": [4.0, 3.3, 2.7]}}, "log10_share_of_sites_taken_if_it_did_not_react": {"r²SCAN+rVV10": [-5.0, -6.8, -8.0], "rev-vdW-DF2": [-6.1, -7.7, -8.7], "optB88-vdW": [-2.0, -4.4, -6.0], "HSE06-D3(BJ)": [-4.8, -6.6, -7.8], "ωB97M-V": [-3.6, -5.7, -7.1], "spread": [4.1, 3.3, 2.7]}}, "reactions": [{"equation": "O–H* + Ru(EtCp)₂ → O–Ru(EtCp)* + EtCpH", "vibrations": "estimated", "over_its_transition_state_from_the_bound_molecule": {"log10_prefactor_per_second_at_250_C": 12.5, "arrhenius_activation_energy_eV_at_250_C": {"r²SCAN+rVV10": 2.63, "rev-vdW-DF2": 2.59, "optB88-vdW": 2.48, "HSE06-D3(BJ)": 2.82, "ωB97M-V": 2.86}, "log10_rate_constant_per_second": {"r²SCAN+rVV10": [-18.8, -12.8, -8.8], "rev-vdW-DF2": [-18.3, -12.4, -8.4], "optB88-vdW": [-17.0, -11.4, -7.5], "HSE06-D3(BJ)": [-21.1, -14.7, -10.3], "ωB97M-V": [-21.6, -15.1, -10.7], "spread": [4.6, 3.7, 3.2]}}, "log10_reverse_rate_constant_per_second": {"r²SCAN+rVV10": [6.1, 7.5, 8.5], "rev-vdW-DF2": [6.9, 8.2, 9.0], "optB88-vdW": [6.4, 7.7, 8.7], "HSE06-D3(BJ)": [6.6, 7.9, 8.7], "ωB97M-V": [5.2, 6.7, 7.8], "spread": [1.7, 1.5, 1.2]}, "desorption_of_its_by_product": {"log10_rate_constant_per_second": {"r²SCAN+rVV10": [12.4, "at once", "at once"], "rev-vdW-DF2": ["at once", "at once", "at once"], "optB88-vdW": [11.2, 12.7, "at once"], "HSE06-D3(BJ)": ["at once", "at once", "at once"], "ωB97M-V": ["at once", "at once", "at once"]}}, "log10_chance_that_a_colliding_molecule_reacts_before_it_leaves": {"r²SCAN+rVV10": [-27.9, -23.7, -20.8], "rev-vdW-DF2": [-28.5, -24.2, -21.2], "optB88-vdW": [-23.2, -19.9, -17.6], "HSE06-D3(BJ)": [-30.1, -25.4, -22.3], "ωB97M-V": [-29.4, -24.9, -21.8], "spread": [6.9, 5.5, 4.7]}, "log10_rate_per_site_per_second_if_it_were_the_only_reaction": {"r²SCAN+rVV10": [-23.8, -19.6, -16.7], "rev-vdW-DF2": [-24.4, -20.1, -17.1], "optB88-vdW": [-19.0, -15.8, -13.5], "HSE06-D3(BJ)": [-25.9, -21.3, -18.2], "ωB97M-V": [-25.2, -20.8, -17.7], "spread": [6.9, 5.5, 4.7]}}, {"equation": "[C₇H₁₇NO₂Si]H* + Ru(EtCp)₂ → [C₇H₁₇NO₂Si]Ru(EtCp)* + EtCpH, where the inhibitor's group is in square brackets", "vibrations": "estimated", "over_its_transition_state_from_the_bound_molecule": {"log10_prefactor_per_second_at_250_C": 13.1, "arrhenius_activation_energy_eV_at_250_C": {"r²SCAN+rVV10": 2.48, "rev-vdW-DF2": 2.31, "optB88-vdW": 2.3, "HSE06-D3(BJ)": 2.7, "ωB97M-V": 3.04}, "log10_rate_constant_per_second": {"r²SCAN+rVV10": [-16.4, -10.8, -6.9], "rev-vdW-DF2": [-14.3, -9.1, -5.5], "optB88-vdW": [-14.3, -9.1, -5.5], "HSE06-D3(BJ)": [-19.0, -12.9, -8.7], "ωB97M-V": [-23.1, -16.2, -11.5], "spread": [8.8, 7.1, 6.0]}}, "log10_reverse_rate_constant_per_second": {"r²SCAN+rVV10": [9.6, 10.2, 10.5], "rev-vdW-DF2": [9.9, 10.4, 10.7], "optB88-vdW": [9.3, 9.9, 10.3], "HSE06-D3(BJ)": [9.3, 9.9, 10.3], "ωB97M-V": [8.3, 9.1, 9.6], "spread": [1.6, 1.3, 1.1]}, "desorption_of_its_by_product": {"log10_prefactor_per_second_at_250_C": 18.6, "arrhenius_activation_energy_eV_at_250_C": {"r²SCAN+rVV10": 1.04, "rev-vdW-DF2": 1.0, "optB88-vdW": 1.12, "HSE06-D3(BJ)": 0.92, "ωB97M-V": 0.83}, "log10_rate_constant_per_second": {"r²SCAN+rVV10": [6.2, 8.6, 10.2], "rev-vdW-DF2": [6.7, 9.0, 10.5], "optB88-vdW": [5.2, 7.8, 9.5], "HSE06-D3(BJ)": [7.6, 9.7, 11.1], "ωB97M-V": [8.6, 10.6, 11.8], "spread": [3.4, 2.8, 2.3]}}, "log10_chance_that_a_colliding_molecule_reacts_before_it_leaves": {"r²SCAN+rVV10": [-29.0, -23.3, -19.5], "rev-vdW-DF2": [-27.8, -22.3, -18.8], "optB88-vdW": [-24.6, -19.7, -16.4], "HSE06-D3(BJ)": [-29.6, -24.0, -20.7], "ωB97M-V": [-31.1, -26.0, -22.6], "spread": [6.5, 6.3, 6.2]}, "log10_rate_per_site_per_second_if_it_were_the_only_reaction": {"r²SCAN+rVV10": [-24.8, -19.1, -15.4], "rev-vdW-DF2": [-23.6, -18.2, -14.7], "optB88-vdW": [-20.4, -15.6, -12.4], "HSE06-D3(BJ)": [-25.4, -19.9, -16.6], "ωB97M-V": [-26.9, -21.9, -18.5], "spread": [6.5, 6.3, 6.1]}}]}}, "run_times": ["annealing of the layer with the learned potential PET-MAD and D3(BJ), 2 runs (129 to 157 atoms): 355 to 602 s each on 16 vCPUs (AMD EPYC, Intel Xeon).", "search for the precursor's poses on the layer with the learned potential PET-MAD and D3(BJ), 2 runs (162 to 190 atoms): 967 to 1,128 s each on 16 vCPUs (AMD EPYC, Intel Xeon).", "search for the precursor's reaction in the layer with the learned potential PET-MAD and D3(BJ), 4 runs (162 to 190 atoms): 3,474 to 4,510 s each on 16 vCPUs (AMD EPYC, Intel Xeon).", "r²SCAN+rVV10 relaxation of a molecule in the DFT code, with the learned potential PET-MAD choosing the steps, 2 runs (33 atoms): 48 to 336 s each on 16 vCPUs (AMD EPYC).", "r²SCAN+rVV10 single point of a molecule in the DFT code, with a search for lower electronic states (33 atoms): 36 s on 16 vCPUs (AMD EPYC).", "r²SCAN+rVV10 relaxation, with the learned potential PET-MAD choosing the steps, 26 runs (129 to 190 atoms): 21 to 353 s each on 16 vCPUs (AMD EPYC, Intel Xeon).", "anneals by molecular dynamics, and relaxations with a learned potential, and not DFT, 6 runs (162 to 190 atoms): 102 to 187 s each on one shared H100.", "r²SCAN+rVV10 single point, with a search for lower electronic states, 16 runs (129 to 190 atoms): 61 to 590 s each on 16 vCPUs (AMD EPYC, Intel Xeon).", "r²SCAN+rVV10 search for a saddle in the DFT code, with the learned potential PET-MAD choosing the steps, 7 runs (162 to 190 atoms): 123 to 1,276 s each on 16 vCPUs (AMD EPYC, Intel Xeon).", "r²SCAN+rVV10 relaxation of a molecule in the DFT code, with the learned potential PET-MAD choosing the steps (17 atoms): 26 s on 8 vCPUs (AMD EPYC).", "r²SCAN+rVV10 single point of a molecule in the DFT code, with a search for lower electronic states (17 atoms): 52 s on 8 vCPUs (AMD EPYC).", "rev-vdW-DF2 single point, with a search for lower electronic states, 2 runs (129 to 157 atoms): 63 to 84 s each on 16 vCPUs (Intel Xeon).", "optB88-vdW single point, with a search for lower electronic states, 2 runs (129 to 157 atoms): 40 to 47 s each on 16 vCPUs (AMD EPYC).", "HSE06-D3(BJ) single point, with a search for lower electronic states, 2 runs (129 to 157 atoms): 195 to 228 s each on 16 vCPUs (AMD EPYC).", "ωB97M-V single point, with a search for lower electronic states, 2 runs (129 to 157 atoms): 555 to 2,582 s each on 16 vCPUs (AMD EPYC, Intel Xeon).", "rev-vdW-DF2 single point of a molecule in the DFT code, with a search for lower electronic states (33 atoms): 32 s on 16 vCPUs (AMD EPYC).", "optB88-vdW single point of a molecule in the DFT code, with a search for lower electronic states (33 atoms): 22 s on 16 vCPUs (AMD EPYC).", "HSE06-D3(BJ) single point of a molecule in the DFT code, with a search for lower electronic states (33 atoms): 10 s on one H200.", "ωB97M-V single point of a molecule in the DFT code, with a search for lower electronic states (33 atoms): 20 s on one H200.", "rev-vdW-DF2 single point of a molecule in the DFT code, with a search for lower electronic states (17 atoms): 24 s on 8 vCPUs (AMD EPYC).", "optB88-vdW single point of a molecule in the DFT code, with a search for lower electronic states (17 atoms): 18 s on 8 vCPUs (AMD EPYC).", "HSE06-D3(BJ) single point of a molecule in the DFT code, with a search for lower electronic states (17 atoms): 34 s on 8 vCPUs (AMD EPYC).", "ωB97M-V single point of a molecule in the DFT code, with a search for lower electronic states (17 atoms): 67 s on 8 vCPUs (AMD EPYC).", "rev-vdW-DF2 single points on 7 structures in the DFT code, with a search for lower electronic states, 2 runs (162 to 190 atoms): 651 to 1,529 s each on 16 vCPUs (Intel Xeon).", "optB88-vdW single points on 7 structures in the DFT code, with a search for lower electronic states, 2 runs (162 to 190 atoms): 354 to 927 s each on 16 vCPUs (AMD EPYC, Intel Xeon).", "HSE06-D3(BJ) single points on 7 structures in the DFT code, with a search for lower electronic states, 2 runs (162 to 190 atoms): 1,686 to 3,106 s each on 16 vCPUs (AMD EPYC).", "a run of the DFT code that needed more memory, 2 runs (145 to 190 atoms): 1,385 to 5,936 s each on 16 vCPUs (AMD EPYC).", "ωB97M-V single points on 7 structures in the DFT code, with a search for lower electronic states, 2 runs (162 to 190 atoms): 3,534 to 4,953 s each on 32 vCPUs (AMD EPYC)."]}